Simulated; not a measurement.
{"formula": "Cu9In11Se20", "space_group": "I-4", "property": "effective masses", "method": {"name": "r²SCAN+rVV10 without spin–orbit coupling or phonons, as the bare bands' conductivity masses, averaged over each edge's carriers at 300 K", "program": "The DFT code and BoltzTraP2 26.3.1"}, "notes": ["A carrier's mass is the harmonic mean over directions.", "The distance to the next band is the least at one k-point, among the states within 0.1 eV of the edge.", "Spin–orbit coupling on its heavy atoms can change the masses markedly.", "The calculated cell is nearly 5 copies of a smaller one. That folds the bands, so the next band can be the same one, brought from another wavevector.", "The remaining notes are on the crystal's structure and ground state.", "r²SCAN+rVV10 puts Cu's and Ag's filled d levels too high, so such a compound's gap is typically 0.6 to 1.1 eV too narrow, and can close."], "caution": "Some of these results are doubtful; see the notes after them.", "values": {"electron_mass_mₑ": 1.0, "electron_masses_by_direction_mₑ": {"in the ab plane": 1.1, "along c": 0.98}, "electron_density_of_states_mass_mₑ": 2.7, "effective_density_of_conduction_states_at_300_K_per_cm3": 1.1e+20, "distance_to_the_next_conduction_band_eV": 0.23, "hole_mass_mₑ": 2.2, "hole_masses_by_direction_mₑ": {"in the ab plane": 2.0, "along c": 2.7}, "hole_density_of_states_mass_mₑ": 2.9, "effective_density_of_valence_states_at_300_K_per_cm3": 1.2e+20, "distance_to_the_next_valence_band_eV": 0.9}, "structure": {"cell": {"a": 13.037, "c": 11.774}, "sites": [["Cu", "2a", 0, 0, 0], ["Cu", "8g", 0.0998, 0.292, 0.4887], ["Cu", "8g", 0.103, 0.7993, 0.2509], ["In", "2b", 0, 0, 0.5], ["In", "2c", 0, 0.5, 0.25], ["In", "2d", 0, 0.5, 0.75], ["In", "8g", 0.0946, 0.8051, 0.7496], ["In", "8g", 0.1046, 0.2933, 0.0088], ["Se", "8g", 0.0337, 0.1408, 0.1299], ["Se", "8g", 0.0456, 0.6617, 0.373], ["Se", "8g", 0.0642, 0.6625, 0.9013], ["Se", "8g", 0.0647, 0.1562, 0.6215], ["Se", "8g", 0.2437, 0.7463, 0.1307]], "relaxed_in": "r²SCAN+rVV10", "starting_structure": "a calculated one from the Materials Project"}, "ground_state": {"method": "r²SCAN+rVV10", "program": "dft", "energy_above_hull_meV_per_atom": 46, "magnetic_order": "none"}, "notes_on_the_results": {"notes": ["The gap of these bands, 0.16 eV, is well under HSE06's, 0.34, so their edges may be other states than the real ones, or have other shapes."], "on_the_method": {"known_error": "These bands' gap is far from HSE06's, which our tests don't cover, and a light band's mass can then be off by a factor of two or more."}}, "run_times": {"this_property": ["r²SCAN+rVV10 single point with band energies, 4 runs (40 atoms, 3×3×3 k-mesh): from 68 s (bands at 14 k-points) to 8.4 min (bands at 244 k-points) on 16 vCPUs (Intel Xeon), summing to 18 min.", "r²SCAN+rVV10 single point with band energies (40 atoms, 3×3×3 k-mesh, bands at 2 k-points): 46 s on 4 vCPUs (AMD EPYC 9R45).", "r²SCAN+rVV10 single point with band energies, 2 runs (40 atoms, 3×3×3 k-mesh, bands at 320 k-points): 18 to 19 s each on one H100 GPU.", "BoltzTraP2, band interpolation and Boltzmann transport (40 atoms, 4 bands, 581 irreducible k-points): 7 s on 4 vCPUs (AMD EPYC).", "Together these used 4.8 vCPU-hours and 37 s of an H100."]}}